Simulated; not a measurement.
{"formula": "K2LaBiS4", "space_group": "P2/m", "property": "electric field gradients and quadrupole couplings", "method": {"name": "r²SCAN+rVV10", "program": "dft", "known_error": "In our tests on 74 crystals, 83 quadrupole couplings of various elements lay typically 10% from the measured ones, and within 25% four times in five, though small ones can be far off."}, "notes": ["The gradients are for atoms at rest. Vzz is the tensor's principal value of largest size. A coupling is the size of eQVzz/h, for the isotope's tabulated quadrupole moment Q (Stone, IAEA, INDC(NDS)-0833, 2021, and for Bi arXiv:2503.19488). A site's number counts its element's sites in the structure's order. The gradients are calculated with harder PAW data than usual, which can change the gradients at elements other than Bi by about a tenth.", "Spin–orbit coupling is left out, which can move the gradients at and beside Bi. In our tests it moved some heavy elements' by next to nothing, and Bi's in Bi₂Se₃ by over half.", "The remaining notes are on the crystal's structure and ground state.", "Without spin–orbit coupling, the gap in r²SCAN+rVV10 of a compound of Pb, Bi or Po can be far wider than the real one, as it is in PbTe and Bi₂Te₃.", "With spin–orbit coupling a gap in r²SCAN+rVV10 is usually too narrow, so it needn't be nearer the real one than the gap without."], "values": {"sites": {"K1": {"Vzz_1e21_V_per_m2": -1.08, "asymmetry": 0.09, "isotope": "39K", "quadrupole_coupling_size_MHz": 1.57, "highest_NQR_line_MHz": 0.788}, "K2": {"Vzz_1e21_V_per_m2": -1.42, "asymmetry": 0.12, "isotope": "39K", "quadrupole_coupling_size_MHz": 2.06, "highest_NQR_line_MHz": 1.03}, "La": {"Vzz_1e21_V_per_m2": 5.56, "asymmetry": 0.12, "isotope": "139La", "quadrupole_coupling_size_MHz": 27.7, "highest_NQR_line_MHz": 5.92}, "Bi": {"Vzz_1e21_V_per_m2": 3.18, "asymmetry": 0.63, "Vzz_axis": "at 54° to its shortest bond (to S)", "isotope": "209Bi", "quadrupole_coupling_size_MHz": 32.5, "highest_NQR_line_MHz": 5.23}, "S1": {"Vzz_1e21_V_per_m2": 6.61, "asymmetry": 0.09, "isotope": "33S", "quadrupole_coupling_size_MHz": 11.1, "highest_NQR_line_MHz": 5.55}, "S2": {"Vzz_1e21_V_per_m2": -6.87, "asymmetry": 0.29, "isotope": "33S", "quadrupole_coupling_size_MHz": 11.5, "highest_NQR_line_MHz": 5.84}}}, "structure": {"cell": {"a": 7.253, "b": 4.194, "c": 7.68, "beta": 108.34}, "sites": [["K", "1a", 0, 0, 0], ["K", "1e", 0.5, 0.5, 0], ["La", "1f", 0, 0.5, 0.5], ["Bi", "1g", 0.5, 0, 0.5], ["S", "2m", 0.2419, 0, 0.7133], ["S", "2n", 0.2661, 0.5, 0.2868]], "relaxed_in": "r²SCAN+rVV10", "starting_structure": "a calculated one from the Alexandria database"}, "ground_state": {"method": "r²SCAN+rVV10", "program": "dft", "energy_above_hull_meV_per_atom": 0, "magnetic_order": "none"}, "notes_on_the_results": {"notes": ["By Löwdin's projections, Bi's p orbital along the axis of Vzz holds 0.69 electrons, and the two across it 0.71 each on average. These counts move charge from anions to cations, so they compare only between sites with like neighbours, and to about 0.03 electron. In our tests an imbalance of under 0.2 electron followed the gradient poorly."]}, "run_times": {"this_property": ["r²SCAN+rVV10 single point with electric field gradients (8 atoms, 168 k-points, 800 eV cutoff): 51 s on 4 vCPUs (Intel Xeon).", "r²SCAN+rVV10 single point (8 atoms, 168 k-points): 17 s on 4 vCPUs (Intel Xeon).", "Together these used 4.5 vCPU-minutes."]}}